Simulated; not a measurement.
{"formula": "FeRh4Zn2Sn", "space_group": "P4/mmm", "property": "relaxed structure and formation energy", "method": {"name": "r²SCAN", "program": "dft", "known_error": "On magnetic metals in our tests, it missed measured formation enthalpies by 0.08 eV per atom and volumes by 2% on average. Its competing phases and elements may have used one too. Put on one zero, their energies agreed within 0.13 meV per atom in nine of ten, but about one magnetic run in fifty ended in another state."}, "notes": ["A learned potential took the relaxation's first steps, and DFT finished it. No distortion of lower symmetry was looked for, except any that an order of spins or orbitals brings, so the crystal may be unstable against one.", "The values with spin–orbit coupling rest on a further run, with no atom moved and the spins started along c. All the others leave it out.", "The hull is built from a list of measured and predicted phases of these elements, in the same method. Most of those were relaxed by a learned potential and then loosely by DFT, which in a few left the potential's cell as it was.", "In our tests the cohesive energies of 22 transition metals missed by 0.4 eV per atom on average, and a compound carries its elements' errors in proportion.", "The states at the Fermi level are averaged over about 0.1 eV.", "A label such as Zn1 counts that element's sites, in the structure's order.", "Our list of phases has no other structure of this formula, so none was compared.", "r²SCAN puts the magnetic metals Cr, Fe and Co too low in energy beside many of their compounds, so one that has been made can seem unstable, most of all where that element is among its competing phases. In our tests, the formation energies of CoSb, Co₂P, Zr₂Co, HfCo₂, FeGe, FeSi and Cr₃Si lay about 0.1 to 0.2 eV per atom above measured ones, but those of Pt's alloys with Cr or Fe (CrPt₃, FePt, FePt₃ and Fe₃Pt) lay about as far below. r²SCAN puts grey tin, the reference for Sn, about 0.1 eV per atom too far below white tin, the metal (against the real difference in Mehl et al., arXiv:2010.07168). So a metal's formation energy can be about 0.1 eV too high for each Sn atom, as our fit to measured intermetallics also finds, with a wide scatter. That changes its energy above the hull only where elemental Sn is a competing phase.", "r²SCAN can give a metal moments that are too large, or that the real one lacks, and can choose the wrong order."], "values": {"formation_energy_eV_per_atom": -0.466, "energy_above_hull_meV_per_atom": 8, "cohesive_energy_eV_per_atom": 4.54, "band_gap_eV": 0.0, "states_at_fermi_level_per_eV_per_atom": 0.19, "unenhanced_sommerfeld_coefficient_mJ_per_K2_per_mol_of_atoms": 0.45, "density_g_per_cm3": 10.57, "volume_Å3_per_atom": 14.08, "magnetic_order": "ferromagnetic", "kind_of_order_is_decided_in_this_method": true, "net_moment_μB_per_formula_unit": 4.56, "formation_energy_with_spin_orbit_eV_per_atom": -0.462, "band_gap_with_spin_orbit_eV": 0.0, "states_at_fermi_level_with_spin_orbit_per_eV_per_atom": 0.19, "dimensions_of_bonding": 3, "is_polar": false, "nearest_neighbours_Å": {"Fe–Rh": 2.61, "Rh–Zn": 2.61, "Rh–Sn": 2.66}, "neighbours": {"Fe": "8 Rh at 2.61 Å and 6 Zn (4 at 3.04 and 2 at 3.05 Å)", "Rh": "2 Fe at 2.61 Å, 4 Zn (2 at 2.61 and 2 at 2.66 Å), 2 Sn at 2.66 Å and 6 Rh (1 at 2.96, 4 at 3.04 and 1 at 3.14 Å)", "Zn1": "8 Rh at 2.66 Å, 4 Sn at 3.04 Å and 2 Fe at 3.05 Å", "Zn2": "8 Rh at 2.61 Å, 4 Fe at 3.04 Å and 2 Sn at 3.05 Å", "Sn": "8 Rh at 2.66 Å and 6 Zn (4 at 3.04 and 2 at 3.05 Å)"}, "lowest_mixture_of_other_formulas": [{"formula": "Rh3Zn2Sn", "space_group": "P-3m1", "share_of_atoms": 0.643, "formation_energy_eV_per_atom": -0.543, "structure_is_by_analogy": true}, {"formula": "Fe3Rh4Zn", "space_group": "R-3m", "share_of_atoms": 0.286, "formation_energy_eV_per_atom": -0.339, "structure_is_by_analogy": true}, {"formula": "Rh2FeSn", "space_group": "I4/mmm", "share_of_atoms": 0.071, "formation_energy_eV_per_atom": -0.383, "structure_is_from": "the Materials Project"}], "energy_above_that_mixture_meV_per_atom": 8}, "structure": {"cell": {"a": 4.3, "c": 6.093}, "sites": [["Fe", "1a", 0, 0, 0], ["Rh", "4i", 0, 0.5, 0.2427], ["Zn", "1b", 0, 0, 0.5], ["Zn", "1c", 0.5, 0.5, 0], ["Sn", "1d", 0.5, 0.5, 0.5]], "relaxed_in": "r²SCAN", "before_relaxation": {"source": "a calculated one from the Open Quantum Materials Database", "space_group": "P4/mmm", "cell": {"a": 4.343, "c": 6.148}, "sites": [["Fe", "1a", 0, 0, 0], ["Rh", "4i", 0, 0.5, 0.2421], ["Zn", "1b", 0, 0, 0.5], ["Zn", "1c", 0.5, 0.5, 0], ["Sn", "1d", 0.5, 0.5, 0.5]]}}, "notes_on_the_results": {"notes": ["The formation energy is relative to ferromagnetic bcc Fe, fcc Rh, hcp Zn and grey Sn."]}, "run_times": {"relaxation_and_ground_state": ["The learned potential PET-OMat, first guess at the structure, which DFT may not use (8 atoms): 9 s on 4 vCPUs (Intel Xeon).", "r²SCAN single point, 11 runs: from 8 s (8 atoms, 72 k-points, spin-polarised) to 26 s (8 atoms, 784 k-points, spin-polarised) on 4 vCPUs (AMD EPYC), summing to 3.2 min.", "r²SCAN single point, 5 runs (spin-polarised): from 12 s (16 atoms, 384 k-points) to 69 s (32 atoms, 196 k-points) on 16 vCPUs (AMD EPYC), summing to 2.2 min.", "r²SCAN relaxation (8 atoms, 360 k-points, spin-polarised, 5 steps): 11 s on 16 vCPUs (AMD EPYC).", "r²SCAN single point (8 atoms, 392 k-points, spin-polarised, light settings): 27 s on 4 vCPUs (AMD EPYC).", "r²SCAN single point (16 atoms, 384 k-points, spin-polarised): 68 s on 16 vCPUs (AMD EPYC).", "r²SCAN single point (32 atoms, 196 k-points, spin-polarised): 4.2 min on 32 vCPUs (AMD EPYC).", "r²SCAN single point with band energies (8 atoms, 784 k-points, bands at 193 k-points, spin-polarised): 17 s on 16 vCPUs (AMD EPYC).", "r²SCAN single point with density of states (8 atoms, 245 k-points, 1,960-point k-mesh for the density of states, spin-polarised): 9 s on 16 vCPUs (AMD EPYC).", "r²SCAN+SOC single point with density of states (8 atoms, 245 k-points, 1,960-point k-mesh for the density of states): 64 s on 16 vCPUs (AMD EPYC).", "Together these used 3.8 vCPU-hours."]}}